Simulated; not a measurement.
{"formula": "Hf2Mn3Si4", "space_group": "P2_1/c", "property": "Bader charges", "method": {"name": "r²SCAN, with Bader's analysis of the density", "program": "our DFT code", "known_error": "In our tests on over 100 crystals, our DFT code's and VASP's mean charges of an element differed by 0.01 e in the median, and by about 0.3 e at most, in perchlorates, where our DFT code's match a calculation with all the electrons."}, "notes": ["Sites are numbered by element in the order of the structure's list, and are given only where an element's atoms differ by 0.05 e or more.", "A Bader charge is not an oxidation state: in a salt it's usually smaller, and in an alloy it also counts how the atoms share the space.", "Our own script averages the atoms' charges, and gives any maximum of the density on a bond between two like atoms of a non-metal or metalloid to those atoms.", "Electrons between the atoms, as in an electride, count as an atom's unless the density has a maximum there.", "The values leave out spin–orbit coupling.", "The remaining notes are on the crystal's structure and ground state.", "r²SCAN can give a metal moments that are too large, or that the real one lacks, and can choose the wrong order."], "structure": {"cell": {"a": 6.499, "b": 6.588, "c": 6.454, "beta": 109.78}, "sites": [["Hf", "4e", 0.3095, 0.1727, 0.4397], ["Mn", "2a", 0, 0, 0], ["Mn", "4e", 0.2574, 0.6645, 0.254], ["Si", "4e", 0.0044, 0.6291, 0.8688], ["Si", "4e", 0.4148, 0.5458, 0.6409]], "relaxed_in": "r²SCAN", "starting_structure": "a calculated one from the Alexandria database"}, "values": {"mean_charges_e": {"Hf": 1.45, "Mn": 0.35, "Si": -0.99}, "charges_of_unlike_sites_e": {"Si1": -0.93, "Si2": -1.04}, "mean_basin_volumes_Å3": {"Hf": 13.7, "Mn": 11.6, "Si": 17.0}}, "ground_state": {"method": "r²SCAN", "program": "our DFT code", "energy_above_hull_meV_per_atom": 11, "magnetic_order": "antiferromagnetic"}, "run_times": {"this_property": ["Our DFT code, r²SCAN single point with Bader charges (36 atoms, 180 k-points, spin-polarised): 3.6 min on 16 vCPUs (Intel Xeon)."]}}